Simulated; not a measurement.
{"formula": "Ca2HfTiO6", "space_group": "P2_1/c", "property": "refractive index and optical absorption", "method": {"name": "r²SCAN by independent particles, moved to HSE06's gap, without excitons, local fields, phonons or spin–orbit coupling", "program": "dft", "known_error": "In our tests on 54 crystals with direct gaps over 1.2 eV, it missed the refractive index measured below the gap by 3% on average, while Abbe numbers were about a quarter too high, and absorption near the edge was often only half the measured."}, "notes": ["The onsets share the error of HSE06's gap. In our tests on 35 oxides of early transition metals to which it gave over 4 eV, HSE06's gap was always wider than the measured one, mostly an edge of absorption, by 1.0 eV on average.", "The remaining notes are on the crystal's structure and ground state.", "In a wide-gap oxide of Ti, V, Nb, Ta, Mo or W, the gap in r²SCAN is typically 0 to 15% below the measured edge of absorption, by our tests."], "values": {"refractive_index_at_long_wavelengths": 2.08, "electronic_permittivity": 4.32, "refractive_index_at_589_nm": 2.13, "refractive_index_at_589_nm_by_polarisation": {"nearly perpendicular to the ab plane": 2.13, "at 8° from a": 2.13, "along b": 2.14}, "birefringence_at_long_wavelengths": 0.01, "birefringence_at_589_nm": 0.011, "abbe_number": 28, "onset_of_direct_absorption_at_1_per_μm_eV": 4.71, "onset_above_band_gap_eV": 0.08, "onset_of_direct_absorption_at_10_per_μm_eV": 4.9, "direct_absorption_at_589_nm_per_μm": 0, "efficiency_of_an_ideal_solar_cell_0.5_μm_thick_by_direct_absorption_percent": 0.0}, "structure": {"cell": {"a": 5.458, "b": 5.6, "c": 9.501, "beta": 124.85}, "sites": [["Ca", "4e", 0.2618, 0.0479, 0.7501], ["Hf", "2a", 0, 0, 0], ["Ti", "2d", 0.5, 0, 0.5], ["O", "4e", 0.1656, 0.0288, 0.2572], ["O", "4e", 0.2587, 0.6991, 0.0477], ["O", "4e", 0.3524, 0.2117, 0.0489]], "relaxed_in": "r²SCAN", "starting_structure": "a calculated one from the Alexandria database"}, "ground_state": {"method": "r²SCAN", "program": "dft", "energy_above_hull_meV_per_atom": 12, "magnetic_order": "none"}, "notes_on_the_results": {"notes": ["Every transition is moved up by 1.17 eV, which makes the least direct gap 4.64 eV, as in HSE06. That is also its band gap.", "The transition across r²SCAN's least direct gap, at Γ, is weak: its Kane energy 2|p|²/m is 0.51 eV, as a mean over polarisations. That is summed over the 2 transitions within about 0.03 eV of the lowest. The first transition at that point whose mean Kane energy is 1 eV or more lies 0.25 eV higher.", "The polarisations' onsets lie close together: their spread, from where one reaches 1 per μm to where all do, is 0.07 eV.", "Up to 12 eV, the mean ε₂, smoothed, has peaks of 5.9 at 5.8 eV and 6.1 at 8.3 eV."]}, "run_times": {"this_property": ["HSE06 single point with band energies (20 atoms, 24 k-points, bands at 4 k-points): 28 s on 16 vCPUs (AMD EPYC).", "r²SCAN single point with independent-particle optics, 2 runs (20 atoms, 72 k-points): 25 s (1 k-point for the optics, 71 empty bands) and 9.7 min (95 empty bands) on 4 vCPUs (AMD EPYC).", "Together these used 48 vCPU-minutes."]}}